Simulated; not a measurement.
{"formula": "K3YSb2Te6", "space_group": "C2/m", "property": "spin–orbit splittings at the band edges", "method": {"name": "r²SCAN with spin–orbit coupling", "program": "dft", "known_error": "In our tests on 11 semiconductors with no atom heavier than tellurium, r²SCAN's split-off energies were typically 5% under the measured ones (in Carrier and Wei, arXiv:cond-mat/0403409), while its gaps are usually too narrow, and its spin splittings have had only one test against measurement (Sakano et al., arXiv:1205.3005)."}, "notes": ["The bands, and so the gap, were made self-consistent with spin–orbit coupling, with no atom moved.", "The crystal has an inversion, which with time reversal keeps every level twofold, so no band's spins are split.", "Coordinates of k are in the reciprocal axes of the conventional cell.", "The remaining notes are on the crystal's structure and ground state.", "The gap in r²SCAN+rVV10 is typically 20 to 30% too narrow, by our tests.", "With spin–orbit coupling a gap in r²SCAN+rVV10 is usually too narrow, so it needn't be nearer the real one than the gap without."], "structure": {"cell": {"a": 7.745, "b": 13.414, "c": 8.512, "beta": 107.65}, "sites": [["K", "2a", 0, 0, 0], ["K", "4g", 0, 0.3326, 0], ["Y", "2d", 0, 0.5, 0.5], ["Sb", "4h", 0, 0.1667, 0.5], ["Te", "4i", 0.2354, 0, 0.7096], ["Te", "8j", 0.237, 0.3327, 0.7091]], "relaxed_in": "r²SCAN+rVV10", "starting_structure": "a calculated one from the Alexandria database"}, "values": {"r²SCAN_gap_without_the_coupling_eV": 1.66, "r²SCAN_gap_with_the_coupling_eV": 1.51, "valence_top_at": "zone-boundary point k = (0, 1, 0)", "conduction_bottom_at": "zone-boundary point k = (0, 0, 0.5)", "valence_spin_splitting_meV": 0, "valence_spin_splitting_coefficient_α_eV_Å": 0, "conduction_spin_splitting_meV": 0, "conduction_spin_splitting_coefficient_α_eV_Å": 0}, "ground_state": {"method": "r²SCAN+rVV10", "program": "dft", "energy_above_hull_meV_per_atom": 2, "magnetic_order": "none"}, "notes_on_the_results": {"notes": ["Without the coupling, neither edge is a threefold level that lies clear of the other bands, so no split-off energy is given."]}, "run_times": {"this_property": ["r²SCAN single point, 2 runs (12 atoms): 15 s (3×3×3 k-mesh) and 32 s (100 k-points) on 4 vCPUs (Intel Xeon).", "r²SCAN single point with band energies, 2 runs (12 atoms, 3×3×3 k-mesh): 13 s (bands at 81 k-points) and 24 s (bands at 67 k-points) on 16 vCPUs.", "r²SCAN+SOC single point with band energies (12 atoms, 3×3×3 k-mesh, with a search for the band edges over many further k-points): 9 s on 16 vCPUs (AMD EPYC).", "Together these used 15 vCPU-minutes."]}}